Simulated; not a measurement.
{"formula": "BaPtIn2Sn", "space_group": "I4mm", "property": "electric field gradients and quadrupole couplings", "method": {"name": "r²SCAN", "program": "dft", "known_error": "These runs use's own PAW data, which differ from the ground state's."}, "notes": ["The gradients are for atoms at rest. Vzz is the tensor's principal value of largest size. A coupling is the size of eQVzz/h, for the isotope's tabulated quadrupole moment Q (Stone, IAEA, INDC(NDS)-0833, 2021).", "Spin–orbit coupling is left out, which can move the gradients at and beside Pt, In and Sn. In our tests it moved some heavy elements' by next to nothing, and Bi's in Bi₂Se₃ by over half.", "We haven't compared a gradient at Pt with measurement, so the known error doesn't cover it."], "caution": "Some of these results are doubtful; see the notes after them.", "values": {"sites": {"Ba": {"Vzz_1e21_V_per_m2": 6.43, "asymmetry": 0.0, "isotope": "137Ba", "quadrupole_coupling_size_MHz": 36.7, "highest_NQR_line_MHz": 18.4}, "Pt": {"Vzz_1e21_V_per_m2": -4.06, "asymmetry": 0.0, "Vzz_axis": "along c (towards a neighbouring Sn)"}, "In": {"Vzz_1e21_V_per_m2": 14.1, "asymmetry": 0.4, "isotope": "115In", "quadrupole_coupling_size_MHz": 263, "highest_NQR_line_MHz": 43.3}, "Sn": {"Vzz_1e21_V_per_m2": -3.36, "asymmetry": 0.0}}}, "structure": {"cell": {"a": 4.816, "c": 11.679}, "sites": [["Ba", "2a", 0, 0, 0], ["Pt", "2a", 0, 0, 0.3631], ["In", "4b", 0, 0.5, 0.2563], ["Sn", "2a", 0, 0, 0.5898]], "relaxed_in": "r²SCAN", "starting_structure": "a guess, made by putting other elements into another crystal's structure, and relaxing or resizing it with learned potentials"}, "ground_state": {"method": "r²SCAN", "program": "dft", "energy_above_hull_meV_per_atom": 0, "magnetic_order": "none"}, "notes_on_the_results": {"notes": ["By Löwdin's projections in the DFT code, Pt's d orbitals hold 9.12 electrons, and dxy + dx²−y² − (dxz + dyz)/2 − dz² is 0.00, with z along the axis of Vzz. These counts move charge from anions to cations, so they compare only between sites with like neighbours, and to about 0.03 electron. A positive imbalance makes Vzz more positive, but uneven p orbitals, which aren't counted, often outweigh it.", "The gradient at Pt is what is left of large parts that cancel.", "At Ba, In and Sn, a coarser mesh of k-points may change the gradient by up to a quarter, or by 0.04 × 10²¹ V/m² where it is small."]}, "run_times": {"this_property": ["r²SCAN single point with electric field gradients (5 atoms, 3,087 k-points): 44 s on 4 vCPUs (Intel Xeon).", "r²SCAN single point with electric field gradients on a coarser k-mesh as a check (5 atoms, 1,600 k-points): 58 s on 4 vCPUs (Intel Xeon).", "r²SCAN single point (5 atoms, 600 k-points): 18 s on 4 vCPUs (AMD EPYC).", "Together these used 8.0 vCPU-minutes."]}}